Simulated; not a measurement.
{"formula": "CaLaB5O10", "space_group": "P2_1/c", "property": "refractive index and optical absorption", "method": {"name": "r²SCAN by independent particles, moved to HSE06's gap, without excitons, local fields, phonons or spin–orbit coupling", "program": "dft", "known_error": "In our tests on 54 crystals with direct gaps over 1.2 eV, it missed the refractive index measured below the gap by 3% on average, while Abbe numbers were about a quarter too high, and absorption near the edge was often only half the measured."}, "notes": ["r²SCAN misplaces the f levels of La, so the transitions from or to them are unreliable.", "The onsets share the error of HSE06's gap. In our tests on 19 crystals other than halides to which it gave over 6 eV, HSE06 missed the measured gap, mostly an edge of absorption, by 0.65 eV on average, and was usually too narrow.", "Coordinates of k are in the reciprocal axes of the conventional cell.", "The remaining notes are on the crystal's structure and ground state.", "The gap in r²SCAN is typically 20 to 30% too narrow, by our tests."], "caution": "Some of these results are doubtful; see the notes after them.", "values": {"refractive_index_at_long_wavelengths": 1.69, "electronic_permittivity": 2.85, "refractive_index_at_589_nm": 1.7, "refractive_index_at_589_nm_by_polarisation": {"at 9° from a": 1.69, "along b": 1.7, "nearly perpendicular to the ab plane": 1.71}, "birefringence_at_long_wavelengths": 0.02, "birefringence_at_589_nm": 0.02, "abbe_number": 85, "onset_of_direct_absorption_at_1_per_μm_eV": 7.41, "onset_above_band_gap_eV": 0.11, "onset_of_direct_absorption_at_10_per_μm_eV": 8.0, "direct_absorption_at_589_nm_per_μm": 0, "efficiency_of_an_ideal_solar_cell_0.5_μm_thick_by_direct_absorption_percent": 0.0}, "structure": {"cell": {"a": 8.818, "b": 7.974, "c": 13.027, "beta": 132.37}, "sites": [["Ca", "4e", 0.007, 0.0891, 0.1201], ["La", "4e", 0.4653, 0.6807, 0.7689], ["B", "4e", 0.0309, 0.6717, 0.094], ["B", "4e", 0.1608, 0.0826, 0.7403], ["B", "4e", 0.2246, 0.5279, 0.9431], ["B", "4e", 0.3518, 0.1031, 0.9965], ["B", "4e", 0.4133, 0.169, 0.3986], ["O", "4e", 0.0513, 0.6409, 0.8619], ["O", "4e", 0.0835, 0.6727, 0.5836], ["O", "4e", 0.1689, 0.1219, 0.483], ["O", "4e", 0.1925, 0.5661, 0.19], ["O", "4e", 0.2093, 0.0337, 0.8679], ["O", "4e", 0.2747, 0.0306, 0.3615], ["O", "4e", 0.2991, 0.221, 0.771], ["O", "4e", 0.365, 0.0497, 0.1015], ["O", "4e", 0.4081, 0.6053, 0.0781], ["O", "4e", 0.475, 0.2323, 0.0174]], "relaxed_in": "r²SCAN", "starting_structure": "a guess, made by putting other elements into another crystal's structure, and relaxing or resizing it with learned potentials"}, "ground_state": {"method": "r²SCAN", "program": "dft", "energy_above_hull_meV_per_atom": 0, "magnetic_order": "none"}, "notes_on_the_results": {"notes": ["Every transition is moved up by 2.09 eV, which makes the least direct gap 7.31 eV, as in HSE06. That is also its band gap, to within 0.02 eV.", "The transition across r²SCAN's least direct gap, at the zone-boundary point k = (0.5, 0, 0), is forbidden or nearly so: its Kane energy 2|p|²/m is under 0.01 eV. The first transition at that point whose mean Kane energy is 1 eV or more lies 2.39 eV higher.", "The polarisations' onsets lie close together: their spread, from where one reaches 1 per μm to where all do, is 0.04 eV.", "Up to 14 eV, the mean ε₂, smoothed by 0.1 eV, has a peak of 3.9 at 11.4 eV.", "Spin–orbit coupling, which is left out, narrows the band gap by 0.06 eV, and may move the onsets by as much."]}, "run_times": {"this_property": ["HSE06 single point with band energies (68 atoms, 8 k-points, bands at 5 k-points): 60 s on 16 vCPUs (AMD EPYC).", "r²SCAN single point with independent-particle optics (68 atoms, 36 k-points, 18-point k-mesh for the optics, 424 bands, k·p interpolation between the k-points): 62 s on 16 vCPUs (AMD EPYC).", "r²SCAN single point with independent-particle optics (68 atoms, 36 k-points, 1 k-point for the optics, 179 empty bands): 47 s on 16 vCPUs (AMD EPYC).", "Together these used 45 vCPU-minutes."]}}